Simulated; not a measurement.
{"formula": "NaYIn2Br6", "space_group": "R3", "property": "electric field gradients and quadrupole couplings", "method": {"name": "r²SCAN+rVV10", "program": "dft", "known_error": "In our tests on 74 crystals, 83 quadrupole couplings of various elements lay typically 10% from the measured ones, and within 25% four times in five, though small ones can be far off."}, "notes": ["The gradients are for atoms at rest. Vzz is the tensor's principal value of largest size. A coupling is the size of eQVzz/h, for the isotope's tabulated quadrupole moment Q (Stone, IAEA, INDC(NDS)-0833, 2021). A site's number counts its element's sites in the structure's order.", "Spin–orbit coupling is left out, which can move the gradients at and beside In. In our tests it moved some heavy elements' by next to nothing, and Bi's in Bi₂Se₃ by over half.", "The remaining notes are on the crystal's structure and ground state.", "The gap of a halide in r²SCAN+rVV10 is typically 25 to 35% too narrow, by our tests."], "structure": {"cell": {"a": 7.841, "c": 18.693}, "sites": [["Na", "3a", 0, 0, 0], ["Y", "3a", 0, 0, 0.4955], ["In", "3a", 0, 0, 0.2714], ["In", "3a", 0, 0, 0.7775], ["Br", "9b", -0.0003, 0.4178, 0.2401], ["Br", "9b", 0.0881, 0.7305, 0.071]], "relaxed_in": "r²SCAN+rVV10", "starting_structure": "a calculated one from the Alexandria database"}, "values": {"sites": {"Na": {"Vzz_1e21_V_per_m2": 0.23, "asymmetry": 0.0, "isotope": "23Na", "quadrupole_coupling_size_MHz": 0.575, "highest_NQR_line_MHz": 0.287}, "Y": {"Vzz_1e21_V_per_m2": 0.9, "asymmetry": 0.0}, "In1": {"Vzz_1e21_V_per_m2": 0.42, "asymmetry": 0.0, "isotope": "115In", "quadrupole_coupling_size_MHz": 7.81, "highest_NQR_line_MHz": 1.3}, "In2": {"Vzz_1e21_V_per_m2": 1.45, "asymmetry": 0.0, "isotope": "115In", "quadrupole_coupling_size_MHz": 27.1, "highest_NQR_line_MHz": 4.52}, "Br1": {"Vzz_1e21_V_per_m2": 6.37, "asymmetry": 0.71, "Vzz_axis": "towards a neighbouring Y", "isotope": "79Br", "quadrupole_coupling_size_MHz": 47.6, "highest_NQR_line_MHz": 25.7}, "Br2": {"Vzz_1e21_V_per_m2": 5.97, "asymmetry": 0.78, "Vzz_axis": "at 14° to its shortest bond (to Y)", "isotope": "79Br", "quadrupole_coupling_size_MHz": 44.6, "highest_NQR_line_MHz": 24.4}}}, "ground_state": {"method": "r²SCAN+rVV10", "program": "dft", "energy_above_hull_meV_per_atom": 32, "magnetic_order": "none"}, "notes_on_the_results": {"notes": ["By Löwdin's projections, Br1's p orbital along the axis of Vzz holds 1.79 electrons, and the two across it 1.83 each on average; Br2's p orbital along the axis of Vzz holds 1.79 electrons, and the two across it 1.83 each on average. These counts move charge from anions to cations, so they compare only between sites with like neighbours, and to about 0.03 electron. In our tests an imbalance of under 0.2 electron followed the gradient poorly."]}, "run_times": {"this_property": ["r²SCAN+rVV10 single point with electric field gradients (10 atoms, 5×5×5 k-mesh): 38 s on 4 vCPUs (Intel Xeon).", "r²SCAN+rVV10 single point (10 atoms, 5×5×5 k-mesh): 47 s on 4 vCPUs (Intel Xeon).", "Together these used 5.7 vCPU-minutes."]}}